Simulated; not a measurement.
{"formula": "Ag3SnP7", "space_group": "P2_1/m", "property": "Seebeck coefficient against doping and temperature", "of": {"carriers": "electrons"}, "method": {"name": "Boltzmann equation at a constant relaxation time, on r²SCAN's bands with spin–orbit coupling", "program": "The DFT code and BoltzTraP2 26.3.1", "known_error": "In our tests on 18 doped crystals with gaps under 1 eV in r²SCAN, it missed 76 measured coefficients by 24 μV/K in the median, and nine in ten by under 100. Our checks add no k-points between the lines that a note describes, so a value can occasionally be off by several times what they show, above all where many bands cross near an edge, as in a supercell."}, "notes": ["Each mass is that of one parabolic band with as many electrons and the same conductivity or Seebeck coefficient. Those are of the electrons alone, and count the undoped crystal's own among them.", "The values without an axis are for grains of all orientations side by side. In so low a symmetry the axes are the conductivity's principal ones, which are found anew at each doping and temperature.", "While one sign of carrier conducts, the coefficient depends on how the relaxation time changes with energy, and not on its length. The second set of values has scattering in proportion to the density of states, which in doped crystals missed measurements by more, nearly always falling short, and sometimes had the wrong sign.", "Doping only moves the Fermi level in the static crystal's bands, which is crude at 10²¹ per cm³. Phonon drag and polarons are left out, and whether the crystal can be so doped or so heated isn't calculated."], "caution": "Some of these results are doubtful; see the notes after them.", "structure": {"cell": {"a": 6.387, "b": 11.139, "c": 6.539, "beta": 108.28}, "sites": [["Ag", "2e", 0.0745, 0.25, 0.3252], ["Ag", "4f", 0.3084, 0.6033, 0.684], ["Sn", "2e", 0.6922, 0.25, 0.9569], ["P", "2e", 0.2695, 0.25, 0.7257], ["P", "4f", 0.1664, 0.081, 0.8412], ["P", "4f", 0.1958, 0.5901, 0.2833], ["P", "4f", 0.2788, 0.0888, 0.195]], "relaxed_in": "r²SCAN", "starting_structure": "a measured one from the Crystallography Open Database"}, "values": {"net_doping_per_cm3": [1e+18, 1e+19, 1e+20, 1e+21], "seebeck_coefficient_microvolt_per_K": {"300 K": [-466, -273, -112, -33], "600 K": [-568, -380, -199, -69], "900 K": [-208, -416, -256, -100]}, "seebeck_coefficient_with_scattering_by_density_of_states_microvolt_per_K": {"300 K": [-408, -216, -56, -18], "600 K": [-494, -302, -118, -25], "900 K": [-269, -344, -172, -39]}, "seebeck_coefficient_by_axis_microvolt_per_K": {"best conducting": {"300 K": [-467, -272, -105, -34], "600 K": [-563, -369, -186, -68], "900 K": [-16, -422, -243, -96]}, "second": {"300 K": [-463, -269, -110, -28], "600 K": [-557, -377, -197, -60], "900 K": [-413, -386, -252, -95]}, "third": {"300 K": [-475, -284, -144, -37], "600 K": [-606, -422, -240, -83], "900 K": [-185, -450, -293, -117]}}, "conductivity_over_relaxation_time_1e18_per_ohm_m_s": {"300 K": [0.067, 0.66, 6.0, 36], "600 K": [0.056, 0.55, 5.1, 34], "900 K": [0.16, 0.48, 4.3, 31]}, "conductivity_over_relaxation_time_by_axis_1e18_per_ohm_m_s": {"best conducting": {"300 K": [0.11, 1.1, 9.9, 49], "600 K": [0.089, 0.88, 7.9, 47], "900 K": [0.19, 0.71, 6.4, 43]}, "second": {"300 K": [0.065, 0.64, 5.6, 34], "600 K": [0.054, 0.52, 4.8, 31], "900 K": [0.19, 0.46, 4.0, 28]}, "third": {"300 K": [0.024, 0.24, 2.4, 23], "600 K": [0.026, 0.25, 2.6, 23], "900 K": [0.093, 0.27, 2.5, 22]}}, "undoped_seebeck_coefficient_microvolt_per_K": {"300 K": -277, "600 K": -145, "900 K": -85}, "undoped_seebeck_coefficient_with_scattering_by_density_of_states_microvolt_per_K": {"300 K": -601, "600 K": -311, "900 K": -189}, "undoped_seebeck_coefficient_by_axis_microvolt_per_K": {"best conducting": {"300 K": 182, "600 K": 140, "900 K": 118}, "second": {"300 K": -921, "600 K": -534, "900 K": -353}, "third": {"300 K": null, "600 K": -32, "900 K": -53}}, "undoped_conductivity_over_relaxation_time_1e18_per_ohm_m_s": {"300 K": 3e-06, "600 K": 0.0082, "900 K": 0.15}, "undoped_conductivity_over_relaxation_time_by_axis_1e18_per_ohm_m_s": {"best conducting": {"300 K": 4e-06, "600 K": 0.011, "900 K": 0.19}, "second": {"300 K": 3.7e-06, "600 K": 0.0092, "900 K": 0.16}, "third": {"300 K": 1.4e-06, "600 K": 0.0043, "900 K": 0.088}}, "undoped_carriers_of_each_sign_per_cm3": {"300 K": 28000000000000.0, "600 K": 8.9e+16, "900 K": 1.9e+18}, "fermi_level_above_the_conduction_band_bottom_eV": {"300 K": [-0.07, -0.01, 0.08, 0.28], "600 K": [-0.21, -0.09, 0.05, 0.27], "900 K": [-0.31, -0.2, -0.01, 0.25]}, "conductivity_mass_in_electron_masses": {"300 K": [0.42, 0.43, 0.47, 0.79], "600 K": [0.51, 0.51, 0.55, 0.84], "900 K": [0.62, 0.62, 0.65, 0.91]}, "seebeck_mass_in_electron_masses": {"300 K": [0.81, 0.82, 0.89, 1.1], "600 K": [0.95, 0.96, 1.0, 1.2], "900 K": [1.1, 1.1, 1.1, 1.2]}, "highest_power_factor_over_relaxation_time_1e10_W_per_m_K2_s": {"300 K": 8.4, "600 K": 23, "900 K": 37}, "doping_at_that_power_factor_per_cm3": {"300 K": 3e+20, "600 K": 3e+20, "900 K": 4e+20}, "seebeck_coefficient_at_that_power_factor_microvolt_per_K": {"300 K": -73, "600 K": -134, "900 K": -154}, "with_a_coefficient_of_at_least_100_microvolt_per_K": {"highest_power_factor_over_relaxation_time_1e10_W_per_m_K2_s": {"300 K": 7.6}, "doping_at_that_power_factor_per_cm3": {"300 K": 1e+20}, "seebeck_coefficient_at_that_power_factor_microvolt_per_K": {"300 K": -100}}, "gap_of_these_bands_eV": 0.71}, "ground_state": {"method": "r²SCAN", "program": "dft", "energy_above_hull_meV_per_atom": 0, "magnetic_order": "none"}, "notes_on_the_results": {"notes": ["The undoped crystal's own electrons and holes change the coefficient by 10 μV/K or more up to 10¹⁹ per cm³ at 900 K, and the second set's often at heavier doping and lower temperature too. Those values hang on the gap, and on giving electrons and holes the same relaxation time. r²SCAN usually makes a gap too narrow. HSE06 gives these bands a gap of 1.09 eV.", "The bands have a gap of 0.71 eV, against a gap of 0.71 eV without spin–orbit coupling.", "Within 0.3 eV of their bottom, the conduction bands have minima at a point near k = (0.2, 0, 0.42) (2 valleys), at the zone-boundary point k = (0.5, 0, −0.5) (one valley, 0.12 eV higher) and at a point near k = (0.52, 0, −0.12) (2 valleys, 0.17 eV higher). Here k is in the reciprocal axes of the conventional cell. Valleys with a barrier of under 15 meV between them count as one. Where two bands cross, the interpolation can make the crossing look like a valley.", "The sums count the calculated bands' states within 1.2 eV of the band edges, with BoltzTraP2's limit on the Fermi function's argument (fd._FD_XMAX) set to 60. For the second set, our script finds the mean squared velocity at each energy in bins of 0.005 meV, on up to eight randomly shifted k-meshes.", "BoltzTraP2 interpolated the bands from 1,035 k-points that symmetry leaves distinct, and misses further points near the edges by about 2 meV. The crystal's lattice planes lie up to 11.1 Å apart, so each k-point near a band edge was put on a line of 12 across the zone, at right angles to those planes. As a check, the sums were repeated with lines of half as many, and with a Fourier series that is smoother from one line to the next, each time with other random shifts. That changes the given tables of Seebeck coefficients and conductivities by 5% or less, with a coefficient's size taken as at least 86 μV/K and at most 500. Any that it changes by over 5%, or doesn't give, is null, as is an axis's coefficient wherever its conductivity is. So is any mass or power factor that rests on one, or itself changes by over 10%, or whose best doping isn't settled.", "The undoped values hang on the gap, and the coefficient above all on the assumption that electrons and holes have the same relaxation time. At 300 and 600 K they hold only for a perfect crystal, since a real one's defects can outnumber so few carriers.", "The highest power factor is sought among the dopings of 10¹⁷ to 10²¹ per cm³ that give the coefficient the carriers' own sign, and leave the Fermi level within 0.5 eV of the gap. At 300 K its coefficient is under 100 μV/K in size, so the carriers' own conduction of heat would leave a poor thermoelectric.", "The remaining notes are on the crystal's structure and ground state.", "At its size, the gap in r²SCAN is typically 20 to 40% too narrow, by our tests, and can be under half the real one."]}, "run_times": {"this_property": ["r²SCAN+SOC single point with band energies, 4 runs (22 atoms, 48 k-points): from 42 s (bands at 36 k-points) to 2.0 min (bands at 173 k-points) on 16 vCPUs (AMD EPYC), summing to 6.0 min.", "r²SCAN+SOC single point with band energies, 4 runs (22 atoms, 48 k-points): from 93 s to 13 min (both of those: bands at 150 k-points) on 16 vCPUs (Intel Xeon), summing to 27 min.", "BoltzTraP2, band interpolation and Boltzmann transport, 3 runs (22 atoms, 12 bands): from 7 s (919 irreducible k-points) to 8 s (1,035 irreducible k-points) on 4 vCPUs (AMD EPYC), summing to 22 s.", "BoltzTraP2, band interpolation and search for valleys (22 atoms, 12 bands, 442 irreducible k-points): 2 s on 4 vCPUs (AMD EPYC).", "Together these used 8.7 vCPU-hours."]}}